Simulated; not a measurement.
{"formula": "FeIn2Te4", "space_group": "I-42m", "property": "Bader charges", "method": {"name": "r²SCAN+rVV10, with Bader's analysis of the density", "program": "our DFT code", "known_error": "In our tests on over 100 crystals, our DFT code's and VASP's mean charges of an element differed by 0.01 e in the median, and by about 0.3 e at most, in perchlorates, where our DFT code's match a calculation with all the electrons."}, "notes": ["A Bader charge is not an oxidation state: in a salt it's usually smaller, and in an alloy it also counts how the atoms share the space.", "Our own script averages the atoms' charges, and gives any maximum of the density on a bond between two like atoms of a non-metal or metalloid to those atoms.", "The values leave out spin–orbit coupling.", "The remaining notes are on the crystal's structure and ground state.", "Without a U, the gap in r²SCAN+rVV10 of a compound with moments on an open d shell can be several times too narrow.", "r²SCAN+rVV10 can choose the wrong magnetic order, or give one to a crystal that really has none."], "values": {"mean_charges_e": {"Fe": 0.73, "In": 0.8, "Te": -0.58}, "mean_basin_volumes_Å3": {"Fe": 16.8, "In": 24.5, "Te": 42.6}}, "structure": {"cell": {"a": 6.184, "c": 12.342}, "sites": [["Fe", "2a", 0, 0, 0], ["In", "4d", 0, 0.5, 0.25], ["Te", "8i", 0.2398, 0.2398, 0.3924]], "relaxed_in": "r²SCAN+rVV10", "starting_structure": "a calculated one from the Alexandria database"}, "ground_state": {"method": "r²SCAN+rVV10", "program": "our DFT code", "energy_above_hull_meV_per_atom": 28, "magnetic_order": "antiferromagnetic"}, "run_times": {"this_property": ["Our DFT code, r²SCAN+rVV10 single point with Bader charges (14 atoms, 108 k-points, spin-polarised): 71 s on 16 vCPUs (AMD EPYC)."]}}